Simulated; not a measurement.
{"formula": "ScNi6Ge6", "space_group": "P6/mmm", "property": "optical response and colour of a metal", "method": {"name": "r²SCAN", "program": "dft", "known_error": "In our tests on 21 metals, its reflectance near 633 nm missed the measured one by 4 percentage points in the median, but by 19 to 28 in copper, TiN and AuAl₂, and in an earlier test by 38 in VN."}, "notes": ["The spectrum is that of independent particles, without local fields or spin–orbit coupling. The free electrons' damping isn't calculated, but taken as 0.1 eV. The transitions between bands are smeared by 0.1 eV, and their lifetimes, which would smooth peaks and dips, are left out.", "A reflectance is a flat surface's at normal incidence, and the colour is that of its mirror reflection in daylight. They and ε are means over polarisations. The film is free-standing and has that mean ε, and the sunlight is AM1.5G. The sphere is far smaller than the wavelength, and a value for a range is a mean over photon energy. The dip is the lowest clear local minimum from 390 to 750 nm, and its place is only rough.", "The lowest plasmon is taken as the first energy at which ε₁ rises through zero with an ε₂ under 2, or under 5 if that zero is sharp. The strongest peak of energy loss can lie far higher. Over 8 eV ε₁ often grazes zero, so the plasmon can be many eV wide, and another zero could have counted. Its energy hasn't been tested against measurement."], "values": {"unscreened_plasma_energy_of_free_electrons_eV": 2.88, "least_unscreened_plasma_energy_over_polarisations_eV": 2.21, "polarisation_of_plasmon_and_onset": "along c", "lowest_plasmon_eV": 18.2, "interband_onset_eV": null, "reflectance_percent": {"450 nm": 45, "550 nm": 51, "633 nm": 50, "650 nm": 49}, "permittivity_at_633_nm": {"ε1": 6.0, "ε2": 20}, "dip_in_reflectance": {"wavelength_nm": 390, "reflectance_percent": 42}, "interband_ε2": {"0.5 eV": 72, "0.75 eV": 45, "1 eV": 30, "1.25 eV": 28, "1.5 eV": 20, "2 eV": 21, "3 eV": 13, "5 eV": 13}, "colour_CIELAB": {"L*": 76, "a*": -2, "b*": 6, "C*": 6}, "sunlight_absorbed_by_an_opaque_piece_percent": 46, "daylight_through_a_10_nm_film_percent": 24, "width_of_hyperbolic_range_eV": 0.0, "absorption_of_a_small_sphere_in_water_um2_per_um3": {"400 to 700 nm": 14, "700 to 1350 nm": 5.6}, "mean_interband_ε2_from_800_to_2500_nm": 36}, "structure": {"cell": {"a": 10.13, "c": 7.74}, "sites": [["Sc", "1a", 0, 0, 0], ["Sc", "3g", 0.5, 0, 0.5], ["Ni", "12n", 0.25, 0, 0.2535], ["Ni", "12o", 0.25, 0.5, 0.2467], ["Ge", "2c", "1/3", "2/3", 0], ["Ge", "2d", "1/3", "2/3", 0.5], ["Ge", "2e", 0, 0, 0.3424], ["Ge", "6i", 0.5, 0, 0.1592], ["Ge", "6l", 0.1655, 0.331, 0], ["Ge", "6m", 0.1684, 0.3368, 0.5]], "relaxed_in": "r²SCAN", "starting_structure": "a measured one from the Crystallography Open Database"}, "ground_state": {"method": "r²SCAN", "program": "dft", "energy_above_hull_meV_per_atom": 41, "magnetic_order": "none"}, "notes_on_the_results": {"notes": ["The free electrons' plasma energy is 2.88 eV (2.2 across c and 3.9 along c). The plasmon is given for light polarised along c, where the crystal conducts best. That polarisation's ε₁ first rises through zero at 1.63 eV, but with an ε₂ of 16 that is too damped to count as a plasmon. The lowest zero that is sharp, or has little loss, is the plasmon at 18.20 eV.", "For light polarised along c, the ε₂ of the transitions between bands is already over 1 at 0.3 eV, the lowest energy that is looked at, so no onset is given. A clear window, in which it stays under 1 just above the plasmon, is looked for only where the plasmon lies under 5 eV.", "The absorption of a small sphere of it in water has no strong, clear peak between 0.5 and 5 eV, but rises to 39 μm² per μm³ by 5 eV. The sphere's plasmon needs ε₁ near −3.5 and a small ε₂.", "From 0.86 eV to 1.62 eV, ε₁ is negative for one polarisation and positive for another, and that is the widest of several such stretches. But to count as hyperbolic it has to be larger in size than ε₂ in both, and no such range is 0.05 eV wide. Within that stretch it comes nearest at 1.16 eV, where ε is 9.9 + 29i across c and −17 + 28i along c."]}, "run_times": {"this_property": ["r²SCAN single point with independent-particle optics (52 atoms, 150 k-points, 764 bands, k·p interpolation between the k-points): 5.5 min on 16 vCPUs (Intel Xeon)."]}}